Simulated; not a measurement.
{"formula": "CoNi5Ga6", "space_group": "Immm", "property": "relaxed structure and formation energy", "method": {"name": "r²SCAN", "program": "dft", "known_error": "On magnetic metals in our tests, it missed measured formation enthalpies by 0.08 eV per atom and volumes by 2% on average. Its competing phases and elements may have used any of our builds. Put on one zero, their energies agreed within 0.13 meV per atom in nine of ten, but about one magnetic run in fifty ended in another state."}, "notes": ["A learned potential took the relaxation's first steps, and DFT finished it. No distortion of lower symmetry was looked for, except any that an order of spins or orbitals brings, so the crystal may be unstable against one.", "The hull is built from a list of measured and predicted phases of these elements, in the same method. Most of those were relaxed by a learned potential and then loosely by DFT, which in a few left the potential's cell as it was.", "In our tests the cohesive energies of 22 transition metals missed by 0.4 eV per atom on average, and a compound carries its elements' errors in proportion.", "The states at the Fermi level are averaged over about 0.1 eV.", "A label such as Ni1 counts that element's sites, in the structure's order.", "The formation energy is relative to ferromagnetic fcc Co (lower in r²SCAN than its usual form), ferromagnetic fcc Ni and α-Ga.", "r²SCAN puts the magnetic metals Cr, Fe and Co too low in energy beside many of their compounds, so one that has been made can seem unstable, most of all where that element is among its competing phases. In our tests, the formation energies of CoSb, Co₂P, Zr₂Co, HfCo₂, FeGe, FeSi and Cr₃Si lay about 0.1 to 0.2 eV per atom above measured ones, but those of Pt's alloys with Cr or Fe (CrPt₃, FePt, FePt₃ and Fe₃Pt) lay about as far below.", "r²SCAN can give a metal moments that are too large, or that the real one lacks, and can choose the wrong order."], "structure": {"cell": {"a": 4.085, "b": 5.723, "c": 12.252}, "sites": [["Co", "2a", 0, 0, 0], ["Ni", "2d", 0.5, 0, 0.5], ["Ni", "4i", 0, 0, 0.3312], ["Ni", "4j", 0.5, 0, 0.1651], ["Ga", "4h", 0, 0.2479, 0.5], ["Ga", "8l", 0, 0.2509, 0.1666]], "relaxed_in": "r²SCAN", "before_relaxation": {"source": "a calculated one from the Alexandria database", "space_group": "C2/m", "cell": {"a": 12.908, "b": 5.862, "c": 4.102, "beta": 107.18}, "sites": [["Co", "2a", 0, 0, 0], ["Ni", "2b", 0, 0.5, 0], ["Ni", "4i", 0.1678, 0, 0.6651], ["Ni", "4i", 0.332, 0, 0.3375], ["Ga", "4h", 0, 0.2481, 0.5], ["Ga", "8j", 0.1655, 0.2491, 0.1626]]}}, "values": {"formation_energy_eV_per_atom": -0.332, "energy_above_hull_meV_per_atom": 47, "cohesive_energy_eV_per_atom": 4.08, "band_gap_eV": 0.0, "states_at_fermi_level_per_eV_per_atom": 0.37, "unenhanced_sommerfeld_coefficient_mJ_per_K2_per_mol_of_atoms": 0.87, "density_g_per_cm3": 8.94, "volume_Å3_per_atom": 11.94, "magnetic_order": "antiferromagnetic", "kind_of_order_is_decided_in_this_method": true, "net_moment_μB_per_formula_unit": 0.0, "dimensions_of_bonding": 3, "is_polar": false, "nearest_neighbours_Å": {"Ni–Ga": 2.48, "Co–Ga": 2.5}, "neighbours": {"Co": "8 Ga at 2.50 Å and 6 Ni (2 at 2.86 and 4 at 2.87 Å)", "Ni1": "8 Ga at 2.49 Å, 2 Co at 2.86 Å and 4 Ni at 2.91 Å", "Ni2": "8 Ga (2 at 2.48, 4 at 2.49 and 2 at 2.51 Å) and 6 Ni (2 at 2.86, 2 at 2.88 and 2 at 2.91 Å)", "Ni3": "8 Ga (2 at 2.48, 4 at 2.50 and 2 at 2.51 Å), 4 Ni (2 at 2.86 and 2 at 2.88 Å) and 2 Co at 2.87 Å", "Ga1": "6 Ni (2 at 2.48, 2 at 2.49 and 2 at 2.51 Å), 2 Co at 2.50 Å and 6 Ga (1 at 2.84 and 5 at 2.89 Å)", "Ga2": "7 Ni at 2.48 to 2.51 Å, 1 Co at 2.50 Å and 6 Ga (1 at 2.85, 1 at 2.87 and 4 at 2.89 Å)"}, "lowest_mixture_of_other_formulas": [{"formula": "NiGa", "space_group": "P6/mmm", "share_of_atoms": 0.5, "formation_energy_eV_per_atom": -0.402, "structure_is_by_analogy": true}, {"formula": "Ni2Ga3", "space_group": "P-3m1", "share_of_atoms": 0.417, "formation_energy_eV_per_atom": -0.426, "structure_is_from": "the Materials Project"}, {"formula": "Co", "share_of_atoms": 0.083}], "energy_above_that_mixture_meV_per_atom": 47}, "notes_on_the_results": {"notes": ["The crystal's relaxation began in space group C2/m with 12 atoms in the primitive cell, and ended within 0.03 Å of the higher symmetry of space group Immm.", "The NiGa in the mixture lies 41 meV per atom below a measured form, which is in space group Pm-3m (COD 1523760).", "Another structure of this formula, one from Alexandria in space group C2/m, is level with the crystal, and has nearly the same volume."]}, "run_times": {"relaxation_and_ground_state": ["The learned potential PET-OMat, first guess at the structure, which DFT may not use (12 atoms): 10 s on 4 vCPUs (Intel Xeon).", "r²SCAN single point, 2 runs (12 atoms): 33 s (64 k-points, spin-polarised) and 45 s (320 k-points, light settings) on 4 vCPUs (Intel Xeon).", "r²SCAN single point, 8 runs (spin-polarised, light settings): from 9 s (12 atoms, 384 k-points) to 95 s (24 atoms, 240 k-points) on 16 vCPUs, summing to 5.3 min.", "r²SCAN relaxation, 5 runs (spin-polarised): from 34 s (12 atoms, 576 k-points, 4 steps) to 88 s (24 atoms, 288 k-points, 4 steps) on 16 vCPUs (Intel Xeon), summing to 4.4 min.", "r²SCAN single point with band energies (24 atoms, 288 k-points, bands at 225 k-points, spin-polarised): 2.5 min on 16 vCPUs (Intel Xeon).", "Together these used 3.3 vCPU-hours."]}}